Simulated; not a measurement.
{"formula": "BaSrFeO4", "space_group": "Cmcm", "property": "magnetic moments under pressure", "method": {"name": "r²SCAN+U (U = 2.5 eV on Fe), from cells of slightly less and more volume with the shape and atoms relaxed, at 0 K", "program": "dft", "known_error": "In our tests of r²SCAN on three strongly magnetic metals, the net moment's fall with pressure was within 12% of the measured one in two of them, but three times too small in YFe₂, and in 29 crystals whose d ln m/d ln V was 1 or more, another meta-GGA found no magnetic order in half, and typically differed by a factor of two in the rest."}, "notes": ["The remaining notes are on the crystal's structure and ground state.", "r²SCAN+U can choose the wrong magnetic order, or give one to a crystal that really has none."], "caution": "The crystal's structure or ground state is in some doubt; see the notes after the results.", "structure": {"cell": {"a": 5.57, "b": 12.766, "c": 5.572}, "sites": [["Ba", "4c", 0, 0.1026, 0.25], ["Sr", "4c", 0, 0.3871, 0.25], ["Fe", "4c", 0, 0.7479, 0.25], ["O", "4c", 0, 0.5943, 0.25], ["O", "4c", 0, 0.8973, 0.25], ["O", "8d", 0.25, 0.25, 0]], "relaxed_in": "r²SCAN+U (U = 2.5 eV on Fe)", "starting_structure": "a calculated one from the Alexandria database"}, "values": {"log_moment_slope_with_log_volume": 0.18, "hydrostatic_bulk_modulus_GPa": 111}, "ground_state": {"method": "r²SCAN+U", "program": "dft", "energy_above_hull_meV_per_atom": 18, "magnetic_order": "ferromagnetic", "kind_of_order_is_decided_in_this_method": false}, "notes_on_the_results": {"notes": ["With 2% less and more volume (steps of 0.02 in ln V), and the shape and atoms relaxed, in the same magnetic order, the pressure changes by +2.35 and −2.09 GPa, which is a bulk modulus of 111 GPa. Each 1% of volume changes a by 0.32%, b by 0.35% and c by 0.33%.", "The integral of the spin density's size, which is 0.62 μB per atom, changes by −0.38% when squeezed and by +0.36% when stretched, so d ln m/d ln V is 0.18. The net moment doesn't change.", "The remaining notes are on the crystal's structure and ground state.", "The magnetic order is undecided, since the lowest states are too close to rank with confidence.", "The crystal comes out as a metal with its U, which suits insulators: a U favours moments, and an order of charges or orbitals that would open a gap can be missed."]}, "run_times": {"this_property": ["r²SCAN+U relaxation in a fixed cell, 6 runs (14 atoms, 480 k-points, spin-polarised): from 35 s (2 steps) to 66 s (4 steps) on 16 vCPUs (AMD EPYC), summing to 5.3 min."]}}